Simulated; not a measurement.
{"formula": "Ba2CaCu2HgO6", "space_group": "P4/mmm", "property": "surface energy and band edges", "of": {"face": "(1 0 3)", "termination": "half a plane of CaHg, with CuO at 0.41 Å beneath it as cut"}, "method": {"name": "r²SCAN on a slab, with HSE06 for the band edges that are marked so", "program": "dft", "known_error": "Magnets with a gap are untested, and on ten faces of other crystals ionisation energies were on average 0.8 eV too low in r²SCAN and 0.4 eV off in HSE06, and up to 1.7 and 1.1 too low."}, "notes": ["The slab was started in the crystal's magnetic order, and no other was tried at the face.", "The band edges given are the crystal's own.", "The surface stress is rough: in our test on one face of a metal, it went from 0.8 to 1.9 N/m with the mesh and the thickness.", "The moments are sizes, for each element's outermost atoms, however deep those lie. Each is within a sphere whose radius is about 0.4 of its atom's shortest bond, so a change in that bond at the face changes the value by that alone.", "The cut leaves half of one plane on each side, and a face that ends in a whole plane can have very different values.", "The cut breaks 9.0 Ba–O (2.72 to 2.90 Å), 6.0 Ca–O (2.48 Å), 3.0 Cu–O (1.93 Å) and 1.5 Hg–O (1.98 Å) bonds per nm², for the two new faces together.", "The slab's atoms weren't shaken in DFT, so any distortion that orders the orbitals at the face may have been missed. In our tests with a U on six faces whose ions have a choice of orbitals, shaking lowered two surface energies, by 12 and 23%.", "The slab is bare and stoichiometric. A learned potential (PET-OMat) chose its cut and starting positions, from which r²SCAN relaxed it, with its middle held. A reconstruction may have been missed.", "The values leave out spin–orbit coupling.", "The remaining notes are on the crystal's structure and ground state.", "r²SCAN can choose the wrong magnetic order, or give one to a crystal that really has none."], "caution": "Some of these results are doubtful; see the notes after them.", "structure": {"cell": {"a": 3.863, "c": 12.823}, "sites": [["Ba", "2g", 0, 0, 0.2706], ["Ca", "1a", 0, 0, 0], ["Cu", "2h", 0.5, 0.5, 0.1169], ["Hg", "1d", 0.5, 0.5, 0.5], ["O", "2h", 0.5, 0.5, 0.346], ["O", "4i", 0, 0.5, 0.1214]], "relaxed_in": "r²SCAN", "starting_structure": "a calculated one from the Materials Project", "slab": {"atoms": 144, "thickness_A": 17.2, "surface_cell": {"a": 7.73, "b": 17.71, "gamma": 77.4}}}, "values": {"surface_energy_J_per_m2": 0.94, "ionisation_energy_eV": 3.28, "electron_affinity_eV": 3.0, "ionisation_energy_hse06_eV": 3.83, "electron_affinity_hse06_eV": 2.34, "work_function_eV": 3.59, "gap_at_face_eV": 0.0, "tensile_surface_stress_averaged_over_directions_N_per_m": 0.9, "outer_atoms_move_out_from_slab_middle_A": {"Ca": -0.26, "Hg": -0.29}, "moment_within_spheres_of_topmost_atoms_μB": {"Cu": 0.35}, "their_moment_within_spheres_in_the_crystal_μB": {"Cu": 0.47}}, "ground_state": {"method": "r²SCAN", "program": "dft", "energy_above_hull_meV_per_atom": 0, "magnetic_order": "antiferromagnetic"}, "notes_on_the_results": {"notes": ["Those differ slightly, which adds to the error of any difference between the runs, and can by itself fail a check.", "Relaxing forms new Cu–O bonds of 2.00 Å in place of severed ones.", "The slab has no gap. That may be because its faces have states of their own, but also because its d or f electrons have filled other orbitals than in the crystal, so all its values are doubtful.", "In the slab's middle the Fermi level lies 0.3 eV under the crystal's gap. In a thick crystal, charge would pass between the face and the inside and bend the bands, so the ionisation energy and the affinity may be too low by about as much.", "HSE06 was run on a mesh that is coarse for a slab with no gap, so its band edges are less sure.", "Another cut of this face gives 0.86 J/m².", "The remaining notes are on the crystal's structure and ground state.", "Without a U, the gap in r²SCAN of a compound with moments on an open d shell can be several times too narrow."]}, "run_times": {"this_property": ["The learned potential PET-OMat, first guess at the structure, which DFT may not use (24 atoms): 6 s on 4 vCPUs (AMD EPYC).", "The learned potential PET-OMat, screening and relaxations of candidate slabs, 5 runs: from 93 s (at most 96 atoms, 1 face) to 6.6 min (at most 193 atoms, 5 faces) on 16 vCPUs (AMD EPYC), summing to 18 min.", "r²SCAN relaxation in a fixed cell, 11 runs (spin-polarised, cell with vacuum): from 45 s (24 atoms, 25 k-points, 5 steps) to 28 min (144 atoms, 15 k-points, 15 steps) on 16 vCPUs (AMD EPYC), summing to 90 min.", "r²SCAN single point, 17 runs (spin-polarised): from 11 s (24 atoms, 108 k-points) to 16 min (144 atoms, 28 k-points, cell with vacuum) on 16 vCPUs (AMD EPYC), summing to 76 min.", "HSE06 single point with band energies (24 atoms, 16 k-points, bands at 4 k-points, spin-polarised): 71 s on 16 vCPUs (AMD EPYC).", "r²SCAN single point with band energies, 2 runs (24 atoms, bands at 1 k-point, spin-polarised): 21 s (16 k-points) and 35 s (64 k-points) on 4 vCPUs (AMD EPYC).", "r²SCAN single point with band energies (120 atoms, 16 k-points, bands at 15 k-points, spin-polarised, cell with vacuum): 6.1 min on 16 vCPUs (AMD EPYC).", "HSE06 single point, 2 runs (96 atoms, spin-polarised, cell with vacuum): 22 min (6 k-points) and 55 min (9 k-points) on 32 vCPUs (Intel Xeon).", "HSE06 single point, 2 runs (spin-polarised, cell with vacuum): 3.2 min (24 atoms, 16 k-points) and 26 min (72 atoms, 9 k-points) on 16 vCPUs (AMD EPYC).", "r²SCAN single point (48 atoms, 36 k-points, spin-polarised, cell with vacuum): 14 min on 16 vCPUs (AMD EPYC).", "r²SCAN single point (48 atoms, 100 k-points, spin-polarised, cell with vacuum): 54 min on 32 vCPUs (Intel Xeon).", "r²SCAN single point, with its SCF unconverged (48 atoms, 100 k-points, spin-polarised, cell with vacuum): 69 min on 16 vCPUs (AMD EPYC).", "Together these used 151 vCPU-hours.", "These runs were for 5 cuts of its faces together."]}}